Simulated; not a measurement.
{"material": "amorphous SiO₂/largely crystalline HfO₂ with an oxide layer of 75% Mg and 25% Ca", "family": "dipole layers between amorphous silica and largely crystalline hafnia", "design": {"dopant": "Mg", "codopant": "Ca", "share": 25}, "added_cations_1e14_per_cm2": {"Ca": 1.81, "Mg": 5.44}, "method": "Learned potentials made this structure. NEP89 quenched the two films, and PET-MAD relaxed them, and then, with every mass set to 25 u, melted the middle of the stack at 5000 K, held it at 3200 K for 4.5 ps, cooled it to 1400 K in 9 ps and then to 100 K, and relaxed it. r²SCAN at 500 eV (PAW, Γ point, dipole correction) then relaxed it for up to 12 steps, towards 0.12 eV/Å. Atoms tagged 0 stayed where the potentials put them, and those tagged 2 moved as one body. The undoped stacks' and crystalline oxides' values were calculated beforehand in the DFT code, with the same PAW files. A threshold shift is the vacuum step of a blank, which is the same stack with a layer of HfO₂, less this stack's.", "check_against_measurements": "This method missed its check: for six elements, differences between mean shifts were 0.32 V off, where 0.25 was allowed and predicting no change gives 0.44. That supports a large change's direction, and not its size. The other quantities are unchecked. No measured shift was compared for Ca.", "limits": "There is no silicon channel, gate metal or fixed charge, and the layer was put at the interface by hand. The potentials have no explicit long-range electrostatics. PET-MAD's energies favour large dipoles more than r²SCAN's do, so it probably exaggerates differences between layers. The slab's free faces can set its gap. The melt's height is fixed by an assumed volume for each oxide, which the added thickness mostly repeats.", "note": "This is one small glass. Its step scatters from glass to glass by 0.6 to 1.2 V, depending on the layer, so only the mean of many is a prediction. A state's shares are as the DFT code divides it among the atoms, and another division would give other shares.", "zero_of_the_shifts": "The blank only adds HfO₂ to HfO₂, which should shift nothing, yet its vacuum step lies 0.26 ± 0.05 V from that of the stack with no layer, for an unknown cause. So the zero of these shifts is unsure by about that much, and those from the blank were mostly more negative than the measured ones.", "threshold_shift_of_all_cells_V": {"mean": -0.391, "standard_error": 0.074, "cells": 128, "mean_from_the_stack_with_no_layer": -0.126}, "r2SCAN": {"vacuum_step_hafnia_less_silica_eV": -1.421, "slab_gap_eV": 4.176, "highest_filled_state_shares": {"Si": 0.04, "O": 0.94, "Hf": 0.0, "Mg": 0.02, "Ca": 0.0}, "lowest_empty_state_shares": {"Si": 0.01, "O": 0.42, "Hf": 0.55, "Mg": 0.02, "Ca": 0.01}, "threshold_shift_V": 0.025, "largest_force_left_eV_per_angstrom": 0.112, "dopants": {"Ca": {"effective_coordination_number": 4.84, "oxygen_bond_angstrom": 2.31, "share_of_its_oxygens_on_Si": 0.5, "share_of_its_oxygens_on_Hf": 0.8}, "Mg": {"effective_coordination_number": 4.25, "oxygen_bond_angstrom": 2.009, "share_of_its_oxygens_on_Si": 0.43, "share_of_its_oxygens_on_Hf": 0.75}}, "Si_O_Si_bridges": 41, "oxygens_on_one_Si": 14, "O_O_bonds": 0}, "structure_from_the_learned_potentials": {"cell_angstrom": [10.5, 10.5, 28.0], "elements": "Si O O Si O O O O O O O O O O Si O O O O Si O Si O Si O O O Si O O Si O Si Si O O O O O Si O O Si Si Si Si Si O O O O O O Si Si O O O Si Si Si Si O O O O O O Si Si O O O O Hf O O Hf Hf O O Hf O O O O O Hf Hf O O Hf Hf O O Hf O O O O O Hf O O O Hf Hf Hf O O Hf O O O Hf O O O O O O O O Hf O Hf Hf Hf Hf O O O O O O O O Hf Hf Hf Hf O O O O Mg O O Mg O Ca O Mg Mg Ca Mg Mg O O O", "tags": "1001111100110100100000001010110110011001000101000001100100111100111110012212212222211111122211212111212122211212122211221122112121112212122211111111111111111111", "positions_angstrom": [[5.312, 5.607, 9.821], [6.033, 1.217, 6.222], [3.886, 8.082, 8.538], [4.615, 1.45, 14.486], [1.845, 10.109, 11.478], [0.245, 5.103, 9.568], [0.072, 0.106, 9.479], [7.886, 2.837, 11.832], [4.447, 2.524, 7.949], [1.002, 2.716, 5.186], [3.87, 1.082, 18.006], [8.142, 10.29, 10.264], [8.086, 0.843, 7.908], [1.587, 8.158, 9.766], [3.244, 1.565, 8.478], [6.092, 9.52, 7.754], [8.848, 10.374, 13.006], [9.304, 9.105, 7.957], [6.905, 5.936, 5.951], [1.547, 9.244, 5.789], [5.449, 5.414, 8.201], [9.769, 4.477, 8.418], [0.288, 3.91, 7.318], [2.596, 6.413, 5.912], [7.306, 8.498, 11.975], [10.462, 9.365, 5.51], [9.979, 8.801, 11.236], [6.982, 0.121, 6.924], [1.693, 3.895, 16.387], [6.095, 6.989, 10.357], [2.14, 1.703, 5.8], [0.651, 5.566, 14.134], [2.749, 3.689, 15.154], [4.805, 9.402, 8.725], [7.857, 9.764, 5.856], [8.746, 3.586, 9.376], [0.195, 3.884, 12.076], [8.753, 5.523, 7.728], [1.642, 5.239, 5.314], [0.788, 9.489, 10.475], [5.622, 3.816, 6.05], [9.032, 7.354, 5.893], [8.516, 5.862, 6.164], [8.586, 9.562, 11.643], [4.952, 2.414, 6.398], [0.666, 6.951, 13.232], [9.152, 8.893, 6.322], [4.192, 6.049, 5.893], [2.104, 0.169, 5.248], [2.278, 7.878, 5.207], [9.487, 4.816, 5.303], [2.855, 1.98, 9.943], [8.68, 5.362, 11.321], [5.515, 5.344, 6.565], [2.284, 7.912, 8.29], [5.407, 9.536, 10.224], [2.138, 6.531, 7.467], [2.01, 1.713, 7.436], [9.035, 10.413, 8.893], [10.31, 5.134, 11.102], [0.434, 3.987, 13.683], [7.804, 3.922, 10.713], [3.814, 0.082, 8.316], [1.738, 9.137, 7.393], [1.815, 3.159, 13.907], [0.613, 6.395, 11.693], [3.847, 5.73, 10.418], [4.514, 8.269, 12.226], [5.782, 8.316, 11.218], [0.465, 4.179, 5.728], [3.65, 2.209, 5.451], [6.314, 4.441, 10.403], [7.307, 10.039, 22.748], [2.059, 3.028, 22.766], [7.117, 8.099, 18.57], [2.059, 10.032, 22.753], [4.502, 6.524, 22.814], [1.968, 8.041, 18.712], [5.931, 3.028, 21.274], [9.746, 3.031, 22.812], [7.306, 3.035, 22.742], [0.686, 10.033, 21.282], [9.748, 6.535, 22.805], [0.89, 1.273, 17.189], [6.059, 9.968, 19.173], [9.769, 3.424, 14.634], [2.047, 7.731, 13.108], [7.45, 0.98, 18.667], [8.0, 4.686, 18.223], [2.058, 6.535, 22.764], [4.502, 3.022, 22.809], [0.688, 3.034, 21.291], [4.923, 2.705, 17.512], [6.253, 1.231, 17.12], [10.071, 4.782, 20.996], [10.234, 9.846, 14.626], [2.095, 8.28, 20.802], [0.657, 6.515, 19.206], [3.357, 3.528, 18.585], [6.121, 3.257, 19.052], [7.343, 8.282, 20.797], [1.716, 4.938, 18.378], [10.07, 8.284, 20.99], [8.344, 6.648, 17.832], [2.098, 4.785, 20.809], [8.601, 8.283, 22.379], [3.351, 1.275, 22.387], [2.102, 1.507, 18.737], [10.338, 8.83, 16.282], [7.345, 4.79, 20.793], [4.016, 7.075, 16.754], [4.502, 10.025, 22.812], [6.156, 6.401, 19.221], [9.748, 10.033, 22.805], [8.598, 1.283, 22.376], [7.342, 1.283, 20.79], [1.621, 10.112, 14.357], [3.791, 4.771, 14.587], [10.07, 1.286, 20.992], [4.815, 1.276, 20.99], [4.823, 5.066, 16.897], [5.796, 8.14, 17.107], [4.82, 4.779, 20.999], [3.35, 8.274, 22.388], [0.9, 3.112, 19.155], [5.825, 4.58, 15.03], [8.598, 4.782, 22.379], [3.364, 9.297, 13.813], [5.932, 10.028, 21.279], [8.729, 2.478, 18.073], [3.351, 8.835, 17.608], [7.145, 4.151, 16.537], [2.095, 1.287, 20.802], [4.818, 8.276, 20.996], [3.298, 6.383, 18.868], [7.308, 6.534, 22.758], [1.102, 9.99, 19.098], [0.689, 6.533, 21.287], [5.937, 6.529, 21.284], [3.354, 4.776, 22.392], [10.15, 2.714, 16.621], [4.704, 10.47, 15.151], [3.715, 2.394, 15.588], [3.876, 1.015, 13.114], [3.877, 7.872, 15.012], [4.926, 10.04, 17.223], [9.931, 4.625, 17.464], [1.856, 6.632, 16.958], [2.929, 7.101, 11.379], [5.875, 2.52, 14.373], [10.131, 6.62, 16.308], [9.807, 7.691, 13.748], [10.24, 10.197, 17.614], [4.715, 5.08, 19.007], [8.092, 1.953, 13.779], [7.989, 6.689, 12.78], [2.688, 1.325, 11.637], [6.834, 5.775, 13.977], [9.451, 0.959, 15.539], [8.491, 9.844, 18.335]]}, "structure_after_r2SCAN": {"cell_angstrom": [10.5, 10.5, 28.0], "elements": "Si O O Si O O O O O O O O O O Si O O O O Si O Si O Si O O O Si O O Si O Si Si O O O O O Si O O Si Si Si Si Si O O O O O O Si Si O O O Si Si Si Si O O O O O O Si Si O O O O Hf O O Hf Hf O O Hf O O O O O Hf Hf O O Hf Hf O O Hf O O O O O Hf O O O Hf Hf Hf O O Hf O O O Hf O O O O O O O O Hf O Hf Hf Hf Hf O O O O O O O O Hf Hf Hf Hf O O O O Mg O O Mg O Ca O Mg Mg Ca Mg Mg O O O", "tags": "1001111100110100100000001010110110011001000101000001100100111100111110012212212222211111122211212111212122211212122211221122112121112212122211111111111111111111", "positions_angstrom": [[5.358, 5.515, 9.816], [6.033, 1.217, 6.222], [3.886, 8.082, 8.538], [4.818, 1.096, 14.323], [1.748, 10.024, 11.508], [0.276, 5.089, 9.526], [0.05, 0.08, 9.503], [7.945, 2.725, 11.81], [4.447, 2.524, 7.949], [1.002, 2.716, 5.186], [4.148, 0.63, 17.788], [8.127, 10.222, 10.261], [8.086, 0.843, 7.908], [1.585, 8.104, 9.753], [3.244, 1.565, 8.478], [6.092, 9.52, 7.754], [8.98, 10.156, 12.94], [9.304, 9.105, 7.957], [6.905, 5.936, 5.951], [1.547, 9.244, 5.789], [5.449, 5.414, 8.201], [9.769, 4.477, 8.418], [0.288, 3.91, 7.318], [2.596, 6.413, 5.912], [7.312, 8.38, 11.945], [10.462, 9.365, 5.51], [9.945, 8.61, 11.095], [6.982, 0.121, 6.924], [1.917, 3.519, 16.2], [6.141, 6.907, 10.284], [2.14, 1.703, 5.8], [0.781, 5.29, 14.054], [2.966, 3.336, 14.966], [4.805, 9.402, 8.725], [7.857, 9.764, 5.856], [8.792, 3.535, 9.361], [0.282, 3.698, 11.965], [8.753, 5.523, 7.728], [1.642, 5.239, 5.314], [0.75, 9.409, 10.448], [5.622, 3.816, 6.05], [9.032, 7.354, 5.893], [8.516, 5.862, 6.164], [8.6, 9.403, 11.575], [4.952, 2.414, 6.398], [0.764, 6.702, 13.196], [9.152, 8.893, 6.322], [4.192, 6.049, 5.893], [2.104, 0.169, 5.248], [2.278, 7.878, 5.207], [9.487, 4.816, 5.303], [2.855, 1.908, 9.962], [8.766, 5.241, 11.33], [5.515, 5.344, 6.565], [2.284, 7.912, 8.29], [5.418, 9.469, 10.224], [2.138, 6.531, 7.467], [2.01, 1.713, 7.436], [9.022, 10.401, 8.897], [10.384, 4.994, 11.062], [0.608, 3.714, 13.559], [7.859, 3.832, 10.712], [3.814, 0.082, 8.316], [1.738, 9.137, 7.393], [2.025, 2.906, 13.672], [0.763, 6.208, 11.647], [3.898, 5.592, 10.419], [4.527, 8.083, 12.141], [5.804, 8.207, 11.159], [0.465, 4.179, 5.728], [3.65, 2.209, 5.451], [6.379, 4.362, 10.383], [7.581, 9.549, 22.556], [2.333, 2.538, 22.573], [7.374, 7.638, 18.386], [2.334, 9.542, 22.561], [4.777, 6.034, 22.622], [2.219, 7.586, 18.524], [6.206, 2.538, 21.082], [10.021, 2.541, 22.619], [7.581, 2.545, 22.549], [0.961, 9.543, 21.089], [10.022, 6.045, 22.613], [1.157, 0.841, 17.03], [6.311, 9.499, 18.978], [10.02, 3.055, 14.526], [2.115, 7.526, 13.121], [7.708, 0.519, 18.482], [8.217, 4.249, 18.087], [2.333, 6.045, 22.572], [4.777, 2.532, 22.617], [0.963, 2.544, 21.098], [5.206, 2.241, 17.296], [6.537, 0.775, 16.924], [10.346, 4.292, 20.804], [10.419, 9.542, 14.519], [2.37, 7.79, 20.61], [0.916, 6.044, 19.024], [3.616, 3.047, 18.368], [6.36, 2.766, 18.87], [7.618, 7.792, 20.604], [1.987, 4.482, 18.206], [10.344, 7.794, 20.798], [8.602, 6.21, 17.675], [2.372, 4.295, 20.616], [8.876, 7.793, 22.186], [3.625, 0.785, 22.195], [2.398, 1.062, 18.548], [10.594, 8.451, 16.119], [7.619, 4.3, 20.6], [4.277, 6.656, 16.574], [4.776, 9.535, 22.62], [6.435, 5.895, 19.018], [10.022, 9.543, 22.612], [8.872, 0.793, 22.183], [7.616, 0.793, 20.598], [1.794, 9.912, 14.326], [4.025, 4.418, 14.436], [10.345, 0.796, 20.799], [5.09, 0.786, 20.798], [5.064, 4.634, 16.727], [6.092, 7.686, 16.897], [5.095, 4.289, 20.807], [3.625, 7.784, 22.195], [1.162, 2.652, 18.954], [6.056, 4.219, 14.894], [8.873, 4.292, 22.187], [3.5, 9.038, 13.766], [6.207, 9.538, 21.087], [8.974, 2.042, 17.966], [3.674, 8.372, 17.525], [7.376, 3.702, 16.382], [2.369, 0.797, 20.61], [5.093, 7.786, 20.804], [3.549, 5.899, 18.689], [7.583, 6.044, 22.566], [1.372, 9.526, 18.92], [0.964, 6.043, 21.095], [6.212, 6.039, 21.092], [3.628, 4.286, 22.2], [10.401, 2.296, 16.521], [4.922, 10.129, 15.008], [3.888, 2.018, 15.402], [4.052, 0.686, 12.97], [4.059, 7.568, 14.902], [5.216, 9.586, 17.05], [10.152, 4.199, 17.324], [2.119, 6.245, 16.789], [2.92, 6.923, 11.336], [6.08, 2.15, 14.259], [10.361, 6.225, 16.232], [9.884, 7.43, 13.647], [10.505, 9.772, 17.489], [4.96, 4.599, 18.816], [8.295, 1.696, 13.694], [8.091, 6.578, 12.786], [2.711, 1.193, 11.652], [7.036, 5.506, 13.94], [9.617, 0.612, 15.465], [8.748, 9.381, 18.177]]}, "run_times": ["melt and quench of 2 cells with the learned potential PET-MAD, 64 runs (160 atoms): 2,763 to 6,867 s each on 4 vCPUs (AMD EPYC).", "r²SCAN relaxation, 128 runs (160 atoms): 96 to 1,149 s each on 16 vCPUs (AMD EPYC, Intel Xeon).", "HSE06 single point, 4 runs (160 atoms): 396 to 776 s each on 16 vCPUs (AMD EPYC, Intel Xeon)."]}